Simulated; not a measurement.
{"formula": "FeSc(AsO4)2", "space_group": "I-4m2", "property": "effective masses", "method": {"name": "r²SCAN+U without spin–orbit coupling or phonons, as the bare bands' conductivity masses, averaged over each edge's carriers at 300 K", "program": "The DFT code and BoltzTraP2 26.3.1"}, "notes": ["A carrier's mass is the harmonic mean over directions.", "The distance to the next band is the least at one k-point, among the states within 0.1 eV of the edge.", "The masses are averaged over magnetic domains.", "The moments are held in their order, which a real crystal may have lost at 300 K. Another order, even of nearly the same energy, can halve or double a heavy mass.", "These masses can depend strongly on the U, and with the same U two codes differed by a quarter in one of our tests. Real carriers in such a crystal may hop as small polarons, which are left out.", "The remaining notes are on the crystal's structure and ground state.", "In our tests on oxides, the gap in r²SCAN with a U missed measured ones by 0.5 eV on average, and was about as often too wide as too narrow.", "r²SCAN+U can choose the wrong magnetic order, or give one to a crystal that really has none."], "caution": "Some of these results are doubtful; see the notes after them.", "structure": {"cell": {"a": 6.626, "c": 6.107}, "sites": [["Fe", "2a", 0, 0, 0], ["Sc", "2c", 0, 0.5, 0.25], ["As", "2b", 0, 0, 0.5], ["As", "2d", 0, 0.5, 0.75], ["O", "8i", 0.1871, 0, 0.6855], ["O", "8i", 0.3095, 0, 0.0656]], "relaxed_in": "r²SCAN+U (U = 2.5 eV on Fe)", "starting_structure": "a calculated one from the Alexandria database"}, "values": {"electron_mass_mₑ": 17, "electron_masses_by_direction_mₑ": {"in the ab plane": 25, "along c": 11}, "electron_density_of_states_mass_mₑ": 13, "effective_density_of_conduction_states_at_300_K_per_cm3": 1.2e+21, "distance_to_the_next_conduction_band_of_its_spin_eV": 0.01, "hole_mass_mₑ": 2.8, "hole_masses_by_direction_mₑ": {"in the ab plane": 2.3, "along c": 5.5}, "hole_density_of_states_mass_mₑ": 4.2, "effective_density_of_valence_states_at_300_K_per_cm3": 2.2e+20, "distance_to_the_next_valence_band_of_its_spin_eV": 0.03}, "ground_state": {"method": "r²SCAN+U", "program": "dft", "energy_above_hull_meV_per_atom": 54, "magnetic_order": "antiferromagnetic"}, "notes_on_the_results": {"notes": ["The magnetic cell is twice as large as the crystal's primitive cell. That folds the bands, so the next band can be the same one, brought from another wavevector."], "on_the_method": {"known_error": "We have no test on magnets or on bands as narrow as its electrons', whose masses depend strongly on the functional and the U, and whose real carriers often hop as small polarons."}}, "run_times": {"this_property": ["r²SCAN+U single point with band energies, 6 runs (24 atoms, 128 k-points, spin-polarised): from 27 s (bands at 2 k-points) to 2.4 min (bands at 320 k-points) on 16 vCPUs (AMD EPYC), summing to 8.4 min.", "BoltzTraP2, band interpolation and Boltzmann transport (24 atoms, 26 bands, 309 irreducible k-points): 11 s on 4 vCPUs (AMD EPYC).", "Together these used 2.3 vCPU-hours."]}}